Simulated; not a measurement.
{"step": "C2H5* + O* → CH3CH* + OH*", "face": "W(110)", "about": "Part of a network of reactions for the thermal atomic layer deposition of W on itself. The slab was cut from the crystal at rev-vdW-DF2's lattice (a = 3.172 Å), and is 6.7 Å thick, with its lowest 50% of atoms held. In rev-vdW-DF2's tests of this slab with Cl, CO and an adatom, a finer k-mesh than the energies' moved an energy of adsorption by up to 0.04 eV (2.1%), a wider cell (where the site was the same) by 0.010 eV (0.5%), and more held layers by 0.02 eV (0.8%), where the percentages are of those energies' mean size.", "method": "Plane-wave PAW DFT in our DFT code. rev-vdW-DF2 made the structures and vibrations, from starts that learned potentials proposed, and r²SCAN+rVV10, optB88-vdW and RPBE are single points on those structures. optB88-vdW is close kin to rev-vdW-DF2, so their agreement shows little, and RPBE has no dispersion, so it binds large fragments too weakly. A star marks what is adsorbed. Each fragment is alone in its cell on a clean face, where a film that grows is crowded and rough. Energies are electronic, with no zero-point energy unless they say so. The slab is W64, with its lowest 32 atoms held, in a cell of 1.14 nm² by 22.5 Å, with a dipole correction. Its k-mesh is 3×3 for structures and 3×3 for energies, which are extrapolated from a Gaussian smearing of 0.2 eV. Each energy had a search for lower electronic states. rev-vdW-DF2's also tested for a magnet, and the other methods have spin only where it found one. Wavenumbers are with the slab held still, so by the reduced mass the stretch of a bond to one of its atoms is too low, by up to about half where that atom is much the lighter. Reactants and products are each at their lowest found, and apart, from runs that aren't among those timed here. Atoms count as bonded within 1.22 times the sum of their covalent radii plus 0.1 Å, and hollows of different stacking aren't told apart.", "search": "The learned potential PET-MAD began 18 scans and 40 guesses with the bonds half made, and refined the lowest, which it also tried at 24 other places. Another learned potential climbed from 32 copies of the lowest tops. DFT tried 3 of the lowest paths, and a lower one may exist. Moves between sites and conformers are taken to be faster than the step. One calculator jumped between all these structures, which is the likely cause of any warning on its trajectory's energy.", "known_errors": ["Against 15 barriers of small molecules on Ru, Rh, Ir and NiAl, derived from measurements (three are those of functionals that match molecular beams, one of them RPBE), the mean absolute error was 0.41 eV (46% of the mean size) in rev-vdW-DF2, 0.50 (55%) in r²SCAN+rVV10, 0.35 (39%) in optB88-vdW and 0.16 (18%) in RPBE. On average rev-vdW-DF2 put the 7 from the gas 0.56 eV (77%) too low, the 5 splittings on the surface 0.29 eV (31%) too low and the 3 recombinations 0.28 eV (22%) too high. In rev-vdW-DF2, 29 differences between them of over 0.2 eV (0.87 on average) were 58% off, and 86% had the right sign. So rev-vdW-DF2 missed our pass mark (0.2 eV and 25%, with differences under 50% off and 85% right in sign). RPBE met it. Trends between faces are barely tested. No measured case had a halogen, a precursor or a large ligand, or was on Mo or a silicide.", "A random 162 steps were searched again on PET-MAD alone, about three times as hard and from another seed. In rev-vdW-DF2 its top was over 0.1 eV lower (about 14% of a typical barrier) in 24, and that much higher in 11. Only 10 of the lower ones were converged saddles that lead to the products, and those were at most 0.5 eV lower.", "As a test of the program alone, VASP made r²SCAN+rVV10 single points on the same structures for 1099 steps of smaller fragments without spin. Its barriers differed from our DFT code's by a mean 0.004 eV (0.6% of their mean size), and by at most 0.03."], "outcome": "The top is a saddle that was converged on DFT's forces, with a negative curvature along its mode. DFT relaxations from its two sides gave the structures before and after it. Those could stop at 0.05 eV/Å, so either may be a shelf and no true minimum.", "top_above_the_reactants_eV": {"rev-vdW-DF2": 1.35, "r²SCAN+rVV10": 1.43, "optB88-vdW": 1.41, "RPBE": 1.42, "range": "0.08 eV, 6% of their mean size (0.08 eV without RPBE)"}, "reaction_energy_eV": {"rev-vdW-DF2": 0.8, "r²SCAN+rVV10": 0.83, "optB88-vdW": 0.82, "RPBE": 0.85, "range": "0.05 eV, 6% of their mean size (0.03 eV without RPBE)", "signs": "agree"}, "rates": {"about": "By transition-state theory, at kT/h over the highest in free energy of the top and the two sides, with no tunnelling, diffusion or count of equivalent paths. Where two fragments meet, a constant is per site, and is to be multiplied by both coverages. The adsorbate's atoms vibrate harmonically on a rigid slab, with imaginary modes and those under 50 cm⁻¹ raised to that, which understates the entropy of what is loosely bound.", "°C": [200, 300, 400], "forward": {"rev-vdW-DF2_zero_point_change_to_the_top_eV": -0.13, "rev-vdW-DF2_prefactor_over_the_top_at_300_°C_per_s": "6.8e+12", "log10_rate_constant_per_s": {"rev-vdW-DF2": [-0.2, 2.1, 3.8], "r²SCAN+rVV10": [-1.0, 1.4, 3.2], "optB88-vdW": [-0.9, 1.6, 3.3], "RPBE": [-1.0, 1.5, 3.2], "range": [0.8, 0.7, 0.6], "range_without_RPBE": [0.8, 0.7, 0.6]}}, "backward": {"rev-vdW-DF2_zero_point_change_to_the_top_eV": -0.11, "rev-vdW-DF2_prefactor_over_the_top_at_300_°C_per_s": "5.9e+12", "log10_rate_constant_per_s": {"rev-vdW-DF2": [8.0, 8.9, 9.5], "r²SCAN+rVV10": [7.5, 8.4, 9.1], "optB88-vdW": [7.6, 8.5, 9.2], "RPBE": [7.9, 8.7, 9.3], "range": [0.5, 0.5, 0.4], "range_without_RPBE": [0.5, 0.5, 0.4]}}}, "in_rev-vdW-DF2": {"apart": {"C2H5*": "C to 3 W; H to 1 W (×3); C to 1 W", "O*": "O to 3 W", "CH3CH*": "C to 3 W; H to 1 W (×2); C to 1 W", "OH*": "O to 3 W"}, "along_the_path": {"before": {"eV_against_the_top_on_the_structures_mesh": -1.21, "parting_C1–H2_Å": 1.12, "forming_H2–O8_Å": 2.27, "bonded": "C to 3 W; H to 1 W (×2); C to 1 W; O to 3 W"}, "top": {"eV_against_the_top_on_the_structures_mesh": 0.0, "parting_C1–H2_Å": 1.58, "forming_H2–O8_Å": 1.22, "bonded": "C to 3 W; H to 1 W (×3); C to 1 W; O to 3 W"}, "after": {"eV_against_the_top_on_the_structures_mesh": -0.36, "parting_C1–H2_Å": 2.7, "forming_H2–O8_Å": 0.98, "bonded": "C to 3 W; H to 1 W (×2); C to 1 W; O to 2 W"}}, "at_the_top": {"bonds_to_the_slab_Å": {"C1–W(s)": [2.17, 2.34, 2.35], "H2–W(s)": [2.01], "H3–W(s)": [2.02], "C4–W(s)": [2.57], "H5–W(s)": [2.06], "O8–W(s)": [2.11, 2.11, 2.28]}, "own_bonds_Å": {"C1–H3": 1.16, "C1–C4": 1.52, "C4–H5": 1.16, "C4–H6": 1.1, "C4–H7": 1.1, "H2–O8": 1.22}, "bader_charge_e": -1.51, "bader_charges_e": {"C1": -0.74, "H2": 0.4, "H3": -0.04, "C4": -0.03, "H5": -0.05, "H6": 0.05, "H7": 0.04, "O8": -1.14}, "work_function_eV": {"clean": 5.02, "with_it": 4.48}, "d_band_centre_of_the_bonded_atoms_when_clean_eV": 0.0, "largest_move_of_a_slab_atom_Å": 0.12, "wavenumbers_cm-1": "1384i 150 187 241 306 318 339 407 456 489 699 966 981 1049 1112 1262 1315 1388 1466 1525 2267 2307 2951 3020", "structure_Å": "C1 0.00 0.00 1.59; H2 -1.56 0.14 1.82; H3 -0.18 -1.10 1.94; C4 0.99 0.60 2.57; H5 1.97 1.03 2.11; H6 0.57 1.46 3.12; H7 1.39 -0.15 3.27; O8 -2.68 -0.07 1.39; W(s) 1.59 0.88 0.09; W(s) -0.11 -1.73 0.02; W(s) -1.16 0.97 0.03; W(s) -2.93 -1.68 0.05; W(s) -3.93 0.95 0.03"}}, "run_times": ["a search for a fragment's poses with the learned potential PET-MAD (71 atoms): 154 s on 16 vCPUs (Intel Xeon).", "a search for a step's saddles with the learned potential PET-MAD (72 atoms): 1,427 s on 16 vCPUs (Intel Xeon).", "rev-vdW-DF2 search for a saddle and its ends in our DFT code, with the learned potential PET-MAD choosing the steps (72 atoms): 2,303 s on 16 vCPUs (AMD EPYC).", "rev-vdW-DF2 relaxation of a slab in our DFT code (64 atoms): 78 s on 16 vCPUs (Intel Xeon).", "rev-vdW-DF2 single point on a slab in our DFT code, with a search for lower electronic states, 3 runs (64 to 72 atoms): 35 to 337 s each on 16 vCPUs (AMD EPYC).", "r²SCAN+rVV10 single point on a slab in our DFT code, with a search for lower electronic states, 2 runs (64 to 72 atoms): 126 to 196 s each on 16 vCPUs (AMD EPYC, Intel Xeon).", "optB88-vdW single point on a slab in our DFT code, with a search for lower electronic states, 2 runs (64 to 72 atoms): 42 to 75 s each on 16 vCPUs (AMD EPYC).", "RPBE single point on a slab in our DFT code, with a search for lower electronic states, 2 runs (64 to 72 atoms): 36 to 48 s each on 16 vCPUs (AMD EPYC).", "searches for saddles and their ends with a learned potential, and not DFT (72 atoms): 4 s on one shared H100.", "rev-vdW-DF2 force constants of an adsorbate by finite differences in our DFT code, 2 runs (72 atoms): 989 to 2,260 s each on 16 vCPUs (AMD EPYC, Intel Xeon)."]}